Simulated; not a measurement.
{"material": "amorphous C₅₂H₄₈ at 1.693 g/cm³", "nominal_atomic_percent": {"C": 52.0, "H": 48.0}, "how_its_cells_were_made": "Learned potentials (NEPs) cooled 6 melts of about 150 atoms (starting temperature 3900 to 4000 K) at 8.8 to 35 K/ps, at the stated density. Of several coolings of each, the amorphous one of lowest energy was annealed by the learned potential PET-MAD. The amorphous ones were 6 from NEP89. VASP, in r²SCAN+rVV10 without spin, then relaxed each glass's atoms at 0 K. Springs hindered gas molecules from forming while it was hot. The density is an input. So fast a quench leaves far more dangling bonds than a real film has, and the composition may really crystallise or unmix.", "remarks": ["Some of these results are doubtful; see the notes after them."], "cell": "Number 4 of 6. One cell's values scatter about the glass's.", "atoms_in_the_cell": {"C": 78, "H": 72}, "structure": {"method": "A learned potential's quench, last relaxed in r²SCAN+rVV10 by our DFT code.", "cubic_cell_side_angstrom": 9.967, "positions_angstrom": {"C": [[2.39, 8.95, 3.84], [5.02, 0.12, 5.37], [3.75, 2.74, 9.53], [9.91, 0.79, 6.69], [7.11, 7.35, 2.41], [5.76, 3.55, 4.55], [3.54, 0.47, 8.36], [7.56, 8.33, 3.38], [0.83, 0.58, 2.49], [6.78, 9.23, 4.07], [9.17, 6.15, 2.82], [5.96, 4.01, 5.84], [4.09, 6.45, 4.52], [1.74, 5.9, 4.06], [5.55, 4.69, 3.7], [9.82, 8.11, 6.62], [0.24, 5.4, 2.26], [7.76, 5.4, 7.56], [6.15, 4.4, 1.27], [0.73, 6.71, 4.7], [5.93, 5.47, 5.92], [2.24, 9.94, 2.64], [9.24, 9.39, 4.74], [7.56, 4.99, 1.43], [6.38, 3.25, 6.92], [2.54, 6.45, 0.71], [8.84, 0.26, 9.0], [6.17, 2.89, 1.36], [5.46, 5.9, 4.58], [5.44, 9.18, 4.46], [6.74, 0.73, 7.63], [3.06, 6.68, 8.13], [3.8, 8.34, 9.63], [3.53, 6.84, 9.6], [8.59, 4.17, 1.02], [0.97, 3.46, 0.82], [3.22, 0.94, 1.98], [9.15, 2.02, 6.25], [0.31, 1.69, 3.35], [0.64, 2.04, 5.97], [6.45, 7.51, 8.29], [4.29, 9.14, 0.72], [5.33, 8.85, 1.56], [9.53, 7.03, 3.9], [6.27, 1.86, 6.76], [3.74, 1.25, 9.49], [3.12, 0.98, 7.0], [7.58, 1.05, 8.86], [2.97, 5.49, 4.79], [6.83, 4.19, 8.02], [7.36, 5.87, 6.17], [0.06, 8.44, 0.35], [8.86, 8.23, 4.0], [2.7, 9.07, 5.32], [2.55, 8.07, 7.68], [2.64, 5.55, 1.71], [3.03, 2.49, 6.7], [5.43, 4.97, 2.41], [9.09, 2.21, 3.03], [3.39, 9.01, 8.51], [5.6, 2.18, 4.4], [0.97, 7.45, 5.87], [7.6, 6.57, 8.55], [8.88, 9.3, 9.96], [6.08, 7.66, 1.55], [0.09, 0.68, 8.21], [9.18, 4.96, 7.52], [9.91, 4.4, 1.33], [0.11, 5.19, 8.46], [1.57, 5.57, 2.74], [1.1, 2.18, 4.51], [9.67, 9.47, 6.0], [3.58, 0.24, 5.72], [7.89, 6.14, 2.22], [2.22, 8.17, 6.21], [5.72, 1.4, 5.54], [3.78, 0.54, 0.79], [1.57, 2.92, 6.8]], "H": [[9.0, 0.35, 4.25], [7.53, 6.17, 9.57], [5.11, 5.99, 2.24], [1.03, 8.93, 0.17], [6.84, 2.56, 2.15], [7.29, 3.73, 8.88], [7.98, 9.15, 0.58], [5.25, 1.72, 3.49], [3.66, 3.12, 7.3], [7.86, 2.1, 8.86], [8.78, 2.62, 7.06], [3.31, 0.98, 4.96], [6.45, 8.31, 9.03], [4.43, 6.24, 9.75], [1.26, 2.93, 7.84], [8.55, 1.8, 2.19], [0.14, 9.71, 2.58], [1.62, 3.95, 0.1], [1.18, 3.27, 4.39], [0.74, 0.89, 1.44], [7.32, 9.96, 4.65], [2.08, 0.67, 6.99], [4.67, 3.13, 9.09], [5.69, 4.71, 0.33], [5.88, 6.96, 0.76], [4.8, 8.43, 4.07], [6.98, 0.86, 9.75], [2.12, 1.82, 4.4], [8.48, 1.93, 5.41], [5.63, 9.65, 2.22], [1.6, 3.11, 1.63], [3.38, 2.67, 5.68], [1.46, 3.95, 6.44], [9.86, 5.74, 9.35], [1.65, 7.05, 0.72], [3.7, 3.1, 0.58], [7.45, 6.94, 6.04], [3.92, 6.41, 7.51], [8.64, 3.03, 3.58], [3.12, 8.25, 3.44], [3.24, 4.49, 4.46], [5.49, 7.02, 8.35], [0.34, 1.68, 8.59], [1.46, 8.4, 3.76], [8.51, 7.15, 8.53], [2.92, 3.19, 8.99], [6.47, 2.42, 0.43], [0.05, 7.52, 9.73], [2.31, 5.92, 7.98], [8.9, 7.55, 6.47], [3.95, 6.83, 3.51], [2.76, 5.43, 5.86], [3.04, 2.0, 2.17], [6.13, 6.66, 4.2], [1.11, 4.8, 8.37], [5.19, 2.52, 1.6], [3.51, 4.91, 1.82], [9.47, 4.42, 6.63], [7.31, 0.06, 6.98], [0.03, 8.13, 7.68], [0.94, 0.06, 8.48], [2.19, 9.15, 1.89], [0.02, 8.13, 1.39], [6.5, 7.99, 7.31], [1.58, 8.15, 8.18], [4.01, 7.28, 5.21], [5.91, 4.67, 8.38], [5.87, 0.15, 7.93], [8.36, 3.27, 0.48], [7.98, 5.4, 5.39], [5.3, 5.83, 6.73], [0.5, 2.6, 0.35]]}}, "density": {"method": "It's an input.", "g_per_cm3": 1.69}, "pressure": {"method": "The static pressure at that density, in r²SCAN+rVV10 by our DFT code.", "known_error": "It was within 1.5 GPa of VASP's in 19 films. It depends on the quench, and isn't a prediction of a deposited film's stress.", "gpa": 7.2}, "thermal_conductivity": {"method": "Calculated by the harmonic theory of Allen and Feldman, in r²SCAN+rVV10 without spin, by our plane-wave PAW DFT code. That relaxed the cell's atoms again at its volume, to 0.003 eV/Å, and found its force constants by perturbation theory, at 500 eV and the k-point (¼, ¼, ¼). They were interpolated to 4×4×4 wavevectors, with the long-ranged forces of the Born charges. A mode's diffusivity sums its couplings to the others by the heat flux, and we gave that sum's delta function a Gaussian's standard deviation of 2.5 meV, which is four spacings of the lower half of the modes. The modes have Bose–Einstein statistics, and the structure is frozen at every temperature. Anharmonicity, the long free paths of sound waves, any electrons' heat and a film's interfaces are left out.", "known_error": "It failed its check, and can read far too low. For 17 films of silicon nitride, silicon and carbon at room temperature, it gave a median 0.7 of the measured value, and 0.4 to 1.0 for eight in ten. It told them apart no better than one constant does. Hydrogenated silicon came out at a third of the measured value, and a bulk diamond-like carbon at under a tenth. Three carbon films read 0.8 to 1.5 at room temperature, and 0.4 to 0.9 at 100 K.", "at_300_k_w_per_m_k": 0.822, "along_x_y_and_z_at_300_k_w_per_m_k": [0.918, 0.663, 0.884], "by_temperature_w_per_m_k": {"100 K": 0.338, "150 K": 0.501, "200 K": 0.632, "250 K": 0.736, "300 K": 0.822, "400 K": 0.951, "500 K": 1.04, "600 K": 1.1}}, "dielectric_response": {"method": "Perturbation theory in r²SCAN+rVV10 by our DFT code, on a shifted 2×2×2 mesh, with the ions' part from the harmonic modes at Γ. One soft mode can dominate that part in a cell.", "known_error": "These weren't checked against measurements, and defect levels in a quenched cell's gap can inflate them. In 16 cells the electronic constant was a median 7% above that of a method in VASP, and the static one 11%.", "electronic_dielectric_constant": 4.81, "static_dielectric_constant": 5.08, "mean_born_charges_e": {"C": -0.02, "H": 0.02}}, "notes_on_the_results": {"remarks": ["The cells together hold free molecules, which a real film might lose: 1 C4H8."]}, "run_times": ["r²SCAN+rVV10 relaxation, perturbation theory with a field and Allen–Feldman sums in our DFT code (150 atoms): 696 s on 16 vCPUs (AMD EPYC)."]}